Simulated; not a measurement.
{"title": "A matched pair for the selective deposition of SiO₂: SiH(NMe₂)₃, with BuSH as the inhibitor, on Ru(0001) and on SiO₂", "precursor": "SiH(NMe₂)₃ [tris(dimethylamino)silane]", "inhibitor": "BuSH [butanethiol]", "co-reactant": "H₂O [water]", "series": ["Selective deposition: SiH(NMe₂)₃ [tris(dimethylamino)silane], after BuSH [butanethiol], on two surfaces. The first is each member in turn, and the second is amorphous SiO₂ with 4.1 OH per nm²", "Selective deposition: each precursor, after BuSH [butanethiol], on two surfaces. The first is bare Ru(0001), and the second is amorphous SiO₂ with 4.1 OH per nm²"], "method": "Plane-wave PAW DFT, on periodic slabs. Learned potentials quenched any glass and proposed the poses and paths, and r²SCAN+rVV10 refined the lowest, so it gives the structures, bond lengths and charges. The other functionals' energies are single points on those structures, with hybrids only where the slab has a gap. A lower pose or path may exist, and only a few sorts of first reaction were searched. On a layer those were up to three sorts at what is left of the surface, and one attack on the inhibitor.", "known_errors": "Such calculations failed our test of whether they predict a measured selectivity. A kinetic rule, which we fixed beforehand, turned their energies into a call of growth on one surface, on the other, or with no selectivity. It was right for 22 of 50 published cases (44%), where always saying “no selectivity” is right for 25. Of the 25 selective cases it got 6 and had 3 backwards, and it called 9 of the other 25 selective. Where all the functionals agreed it was right for 19 of 38. On 24 further cases it got 11, as does that same guess. This tests the slabs, the energies and that rule together, and says nothing of any one energy's accuracy. The simpler comparisons of rates that are given here weren't tested themselves, and neither they nor the methods' agreement should be read as a forecast of whether or where a film grows. Each surface is one small, ideal patch, which is taken to stay as it is. A rate is that of the most reactive site that was found, however scarce, so a face with few such sites can seem as reactive as one with many. Steps, grain boundaries, dirt, later reactions, the precursor's decomposition in the gas and the growth of nuclei are left out, so a ratio of first steps' rates isn't a film's selectivity. This method's transition states missed our check against measurements: r²SCAN+rVV10 put 18 of 19, mostly of small molecules on silicon and metals, lower against the gas than experiments do, and was off by 0.38 eV on average (76% of their mean size, or 3.7 decades in a rate at 250 °C), and rev-vdW-DF2 by 0.30 eV (59%). A second check judged r²SCAN+rVV10's mean errors by pass marks that we fixed beforehand. Its measurements are mostly of small molecules, and its desorptions mostly of weakly bound ones, near 200 K. The 55 free-energy barriers to desorption from metals were 22% off, mostly too high, which passes, but is no better than guessing one value for all (rev-vdW-DF2 was 30% off, mostly too low, and misses). Without Au and Ag r²SCAN+rVV10's error is 32%, which would miss. The 31 on bare oxides and graphite were 18% off, which passes (rev-vdW-DF2 was 29% off, and misses). The 20 prefactors of desorption were 1.5 decades off, mostly too high, which only just passes, but is no better than guessing one value for all. The 16 free-energy barriers to a first reaction on metals were 26% off, mostly too low, which misses (rev-vdW-DF2 was 26% off, mostly too low, and misses). The 14 free-energy barriers to a layer's decomposition on metals were 51% off, mostly too high, which misses, and is no better than guessing one value for all (rev-vdW-DF2 was 50% off, and misses). The worst was four times too high, in a perfect layer that left its fragments no free site, and 3 more layers gave no value. The 10 chances that a precursor reacts at a collision were 4.2 decades off, too high in 8, which misses, and is no better than guessing one value for all (rev-vdW-DF2 was 4.0 decades off, too high in 8, and misses). About half of those references are our estimates from the dose that saturates a face, whereas the calculation is for its best site. The 12 chances that H₂ or CH₄ reacts at a collision with a metal were 1.6 decades off, too high in 12, which passes (rev-vdW-DF2 was 1.0 decades off, too high in 10, and passes). The 43 full layers' densities were 27% off, which misses. On metals the outcome was right for 42 of 43 molecules that react on heating, and 18 of 27 that leave whole, which misses. Another 5 of its slowest cases hadn't ended. No rate was checked for a precursor of Mo, Ru or Hf, on a native oxide, or for any precursor on a layer. The SiO₂ slab isn't in its lowest form. The values here count from the slab as it was prepared, unless they say otherwise.", "definitions": "Energies are electronic ones, in eV, with no zero-point term. A binding energy, a top and a reaction energy count from the surface and the molecule apart, and are negative where they lie lower. A reaction's top is its highest saddle, or what stands in for one, and its products may lie higher still. Its barrier is that top above the whole molecule's bound state, as it's given. No barrier was searched between that state and the gas or a path's start, so the desorption barrier is taken as the binding's size. A reaction's values are those of the site where its path was followed, and its product may lie lower at another. A table of the fastest reaction's rates takes each method's own fastest at each temperature. But on a layer each reaction's way in from the gas was followed too, and gives the top where it's the harder step. A layer's loss counts from the intact layer, with any co-reactant apart. It's that of one of the better-held molecules, so a weaker one may go sooner, and the last ones later. A method that has no value for it is given r²SCAN+rVV10's in the fates. Those and the uptakes are a freshly dosed layer's, before any co-reactant. A star marks what is bound to the surface, and ·H a molecule or ligand that has taken up a hydrogen.", "rates": {"about": "Rates are by transition-state theory, from each named method's energies on r²SCAN+rVV10's structures, with a value for each temperature. The spread is the range of the methods' logarithms. rev-vdW-DF2 and optB88-vdW are close kin, so their agreement shows little. Gases are ideal, with their translation, rigid rotation, symmetry number and spin. Calculated vibrations are r²SCAN+rVV10's harmonic ones, of the whole molecule and of the surface's light atoms that it engages. A small imaginary one counts as real, and any under 50 cm⁻¹ is raised to that. Estimated vibrations come from a rule of ours, which turns a gas's rigid motions into soft vibrations and is fitted to calculated ones, so their prefactors are only typical ones. On 919 calculated states, most of them outside that fit, it misses the free energy's thermal part by 12% on average (about 13-fold in a rate at 280 °C), and by far more with bulky ligands, so it's shifted to match a like calculated state where there is one. For a bulky precursor that is bonded or reacting on an insulator's layer, that shift instead comes from fits of ours to how tightly its structure is held, made on about 4,000 calculated states. With each face left out in turn, they miss those states' thermal part by 5% on average (about threefold in a rate at 250 °C). They're less sure in the most crowded states, and at a top that is no saddle. On a conductor's layer the same fits are used, and are less sure, since they were made on insulators. They're corrected there by half of their mean miss on the clean face, for that precursor or else for others. Every site is taken to cover 0.2 nm², to match the calculated one, to ignore its neighbours and to trap each molecule that strikes it while it's empty. Desorption follows from that by detailed balance. “At once” marks a constant over kT/h, about 10¹³ s⁻¹, where this theory fails and no spread is given. A reaction's rate is how fast an unreacted site is converted for good, if that were its only reaction. A product can fall back until its by-product leaves, or until a further step uses it up, which is assumed to take a second. Only the time that a site spends unreacted is counted, so a rate can exceed that step's. A reaction with no barrier, whose product lies below the bound molecule, is taken straight from the gas, with no wait as that molecule, so its rate is an upper limit. A layer's group that leaves as a molecule counts as lost only once it's in the gas. An H atom that splits off an arriving molecule on a metal is assumed not to return. The rate includes the wait for a molecule, so it can't exceed the collisions, and methods that all reach that limit may still differ on the barrier. Tunnelling, other conformers and a weakly bound molecule's free gliding are left out, so the spread isn't the whole error. These are single steps on an ideal face, and not rates of growth.", "celsius": [150, 250, 350], "pressures_Pa": {"precursor": 10, "inhibitor": 100, "co-reactant": 100}}, "surfaces": {"Ru(0001)": {"is": "bare Ru(0001)", "work_function_eV": {"r²SCAN+rVV10": 5.15}}, "SiO₂": {"is": "amorphous SiO₂ with 4.1 OH per nm²", "note": "This is one patch of 1.5 nm² of one glass, whose sites differ from each other and from other patches'. It has strained small rings, and hollows about 5 Å deep.", "slab's_band_edges_from_the_vacuum_eV": {"r²SCAN+rVV10": {"highest_filled": -8.15, "lowest_empty": -1.93}, "HSE06-D3(BJ)": {"highest_filled": -9.09, "lowest_empty": -1.75}}}}, "precursor_on_the_clean_surfaces": {"Ru(0001)": {"cell": "1.01 nm², 64 atoms before the gas, 3×3 k-points and 510 eV", "whole_molecule": {"held_by": "3 bonds between its N and the face's Ru", "shortest_distances_Å": {"its N to the face's Ru": 2.23}, "its_most_stretched_bond": "Si–N, by 5%", "bader_charge_of_the_bound_molecule_e": -0.01, "binding_energy_eV": {"r²SCAN+rVV10": -2.13, "rev-vdW-DF2": -1.63, "optB88-vdW": -1.58, "spread": "0.55 eV (26%)"}, "vibrations": "calculated", "desorption": {"log10_prefactor_per_second_at_250_C": 21.6, "log10_rate_constant_per_second": {"r²SCAN+rVV10": [-3.0, 1.7, 4.9], "rev-vdW-DF2": [3.0, 6.6, 9.0], "optB88-vdW": [3.5, 7.0, 9.3], "spread": [6.5, 5.3, 4.4]}}}, "fastest_reaction_by_r²SCAN+rVV10_at_250_C": {"equation": "SiH(NMe₂)₃ → Si(NMe₂)₃* + H*", "doubts": ["Some of these results are doubtful; see the notes after them."], "sort": "scission of its Si–H bond", "bader_charge_of_the_gas's_atoms_at_its_end_e": -0.11, "reaction_energy_eV": {"r²SCAN+rVV10": -3.76, "rev-vdW-DF2": -3.2, "optB88-vdW": -3.07, "spread": "0.69 eV (18%)"}, "vibrations": "calculated", "notes_on_the_results": {"doubts": ["No barrier was found on the path to its product, so its rate is an upper limit."]}}}, "SiO₂": {"cell": "1.45 nm², 101 atoms before the gas, 1×1 k-points and 540 eV", "whole_molecule": {"held_by": "2 hydrogen bonds between its N and the face's H", "shortest_distances_Å": {"its N to the face's H": 1.69}, "bader_charge_of_the_bound_molecule_e": 0.16, "binding_energy_eV": {"r²SCAN+rVV10": -1.26, "rev-vdW-DF2": -1.2, "optB88-vdW": -1.51, "HSE06-D3(BJ)": -1.34, "ωB97M-V": -1.24, "spread": "0.31 eV (25%)"}, "vibrations": "calculated", "desorption": {"log10_prefactor_per_second_at_250_C": 19.8, "log10_rate_constant_per_second": {"r²SCAN+rVV10": [6.1, 8.7, 10.5], "rev-vdW-DF2": [6.8, 9.3, 11.0], "optB88-vdW": [3.2, 6.4, 8.5], "HSE06-D3(BJ)": [5.2, 8.0, 9.9], "ωB97M-V": [6.4, 9.0, 10.7], "spread": [3.6, 2.9, 2.5]}}}, "fastest_reaction_by_r²SCAN+rVV10_at_250_C": {"equation": "O–H* + SiH(NMe₂)₃ → O–SiH(NMe₂)₂* + HNMe₂", "sort": "exchange of its NMe₂ with the face's O–H", "lengths_at_its_top_Å": {"O–H, parting": 1.69, "H–N, forming": 1.01, "Si–O, forming": 1.83}, "desorption_barrier_of_the_by_product_eV": {"r²SCAN+rVV10": 0.26, "rev-vdW-DF2": 0.21, "optB88-vdW": 0.32, "HSE06-D3(BJ)": 0.24, "ωB97M-V": 0.27, "spread": "0.11 eV (42%)"}, "vibrations": "calculated", "log10_prefactor_per_second_at_250_C": 12.4}, "other_reactions": [{"equation": "O–H* + SiH(NMe₂)₃ → O–Si(NMe₂)₃* + H₂", "r²SCAN+rVV10": {"the_same_with_the_product_settled_to_a_lower_form_which_the_rates_do_not_use_eV": -1.94}}]}}, "inhibitor_on_the_clean_surfaces": {"Ru(0001)": {"cell": "1.01 nm², 64 atoms before the gas, 3×3 k-points and 510 eV", "whole_molecule": {"held_by": "2 bonds between its S and the face's Ru", "shortest_distances_Å": {"its S to the face's Ru": 2.3}, "bader_charge_of_the_bound_molecule_e": -0.01, "binding_energy_eV": {"r²SCAN+rVV10": -2.08, "rev-vdW-DF2": -1.77, "optB88-vdW": -1.71, "spread": "0.37 eV (18%)"}, "vibrations": "calculated", "desorption": {"log10_prefactor_per_second_at_250_C": 18.3, "log10_rate_constant_per_second": {"r²SCAN+rVV10": [-5.8, -1.2, 1.9], "rev-vdW-DF2": [-2.1, 1.8, 4.5], "optB88-vdW": [-1.4, 2.4, 4.9], "spread": [4.4, 3.6, 3.0]}}}, "fastest_reaction_by_r²SCAN+rVV10_at_250_C": {"equation": "BuSH → SBu* + H*, by S–H scission", "sort": "scission of its S–H bond", "lengths_at_its_top_Å": {"S–H, parting": 1.4}, "bader_charge_of_the_gas's_atoms_at_its_end_e": -0.54, "vibrations": "calculated", "log10_prefactor_per_second_at_250_C": 12.3}, "other_reactions": [{"equation": "BuSH → C₄H₉S* + H*, by C–H scission", "doubts": ["Some of these results are doubtful; see the notes after them."], "notes_on_the_results": {"doubts": ["Its reaction energy is that of a lower form of the product, to which no way was calculated."]}}]}, "SiO₂": {"cell": "1.45 nm², 101 atoms before the gas, 1×1 k-points and 540 eV", "whole_molecule": {"held_by": "2 hydrogen bonds between its S and the face's H", "shortest_distances_Å": {"its S to the face's H": 2.17}, "bader_charge_of_the_bound_molecule_e": 0.09, "binding_energy_eV": {"r²SCAN+rVV10": -0.94, "rev-vdW-DF2": -0.9, "optB88-vdW": -1.14, "HSE06-D3(BJ)": -1.03, "ωB97M-V": -0.94, "spread": "0.24 eV (26%)"}, "vibrations": "calculated", "desorption": {"log10_prefactor_per_second_at_250_C": 17.4, "log10_rate_constant_per_second": {"r²SCAN+rVV10": [7.6, 9.5, 10.8], "rev-vdW-DF2": [8.1, 9.9, 11.1], "optB88-vdW": [5.2, 7.5, 9.1], "HSE06-D3(BJ)": [6.5, 8.6, 10.0], "ωB97M-V": [7.6, 9.5, 10.8], "spread": [2.9, 2.4, 2.0]}}}, "fastest_reaction_by_r²SCAN+rVV10_at_250_C": {"equation": "OH* + BuSH → SBu* + H₂O", "sort": "condensation of its S–H with the face's O–H group", "lengths_at_its_top_Å": {"S–H, parting": 1.68, "Si–O, parting": 1.74, "H–O, forming": 1.16, "Si–S, forming": 2.47}, "desorption_barrier_of_the_by_product_eV": {"r²SCAN+rVV10": 0.2, "rev-vdW-DF2": 0.06, "optB88-vdW": 0.13, "HSE06-D3(BJ)": 0.06, "ωB97M-V": 0.17, "spread": "0.14 eV (70%)"}, "vibrations": "calculated", "log10_prefactor_per_second_at_250_C": 11.9}, "other_reactions": [{"equation": "BuSH → SBu* + H*, by S–H scission, opening one of the face's Si–O bonds", "notes_on_the_results": {"doubts": ["At 250 °C its product mostly falls back.", "A path with a saddle 0.12 eV lower was passed over, for its poorer product or its other stages."]}}]}}, "inhibitor_layers": {"Ru(0001)": {"form": "a layer of C₄H₉S from BuSH, held by S–Ru bonds (BuSH → C₄H₉S* + ½ H₂)", "molecules_in_the_cell": 9, "molecules_per_nm2": 5.7, "height_Å": 7.7, "bonds_to_the_face": {"S–Ru": {"for_each_molecule": 2.8, "mean_Å": 2.37}}, "share_of_the_face_hidden_from_above": 0.99, "widest_opening_from_above_Å": 0.2, "widest_opening_with_one_missing_Å": 2.3, "energy_of_adding_the_first_eV": {"r²SCAN+rVV10": -2.93, "rev-vdW-DF2": -2.64, "optB88-vdW": -2.6, "spread": "0.33 eV (11%)"}, "loss_by_heat": {"equation": "C₄H₉S* → C₄H₉* + S*", "doubts": ["Some of these results are doubtful; see the notes after them."], "reaction_energy_eV": {"r²SCAN+rVV10": 0.16, "rev-vdW-DF2": 0.11, "optB88-vdW": 0.09, "spread": "0.07 eV (44%)"}, "vibrations": "calculated and estimated", "log10_rate_of_crossing_its_top_per_molecule_per_second": {"r²SCAN+rVV10": [4.7, 6.3, 7.4], "rev-vdW-DF2": [5.4, 6.8, 7.8], "optB88-vdW": [5.0, 6.5, 7.6], "spread": [0.7, 0.5, 0.4]}, "notes_on_the_results": {"doubts": ["By r²SCAN+rVV10 at 250 °C its product mostly falls back, so its rate of crossing is an upper limit on its decomposing by this path.", "In C₄H₉S* → C₄H₉* + S* nothing was followed to the gas. Its products were reached by no joined path, and may still lie far above their lowest places. So the molecule may decompose nearly as fast as it crosses that top.", "Its reaction energy is that of a lower form of the product, to which no way was calculated.", "The layer is crowded, in that its weakest molecule gains 1.0 eV less than a lone one in r²SCAN+rVV10. Any one molecule's loss can relieve that, so a fast loss may only thin the layer.", "Some states of C₄H₉S* → C₄H₈ + SH* were found at another of the layer's molecules than its first path, so the atoms that are listed for those may be a bystander's."]}}, "loss_by_H₂O": {"equation": "C₄H₉S* + H₂O → BuSH + OH*", "doubts": ["Some of these results are doubtful; see the notes after them."], "note": "In r²SCAN+rVV10 its top is crossed far faster than this, and the rate is set by the escape of what leaves.", "reaction_energy_with_the_by_product_adsorbed_eV": {"r²SCAN+rVV10": 0.85, "rev-vdW-DF2": 0.96, "optB88-vdW": 0.89, "spread": "0.11 eV (13%)"}, "reaction_energy_with_the_by_product_in_the_gas_eV": {"r²SCAN+rVV10": 2.14, "rev-vdW-DF2": 2.06, "optB88-vdW": 2.19, "spread": "0.13 eV (6%)"}, "the_same_with_the_product_settled_to_a_lower_form_which_the_rates_do_not_use_eV": {"r²SCAN+rVV10": 1.51, "rev-vdW-DF2": 1.43, "optB88-vdW": 1.52, "spread": "0.09 eV (6%)"}, "vibrations": "calculated", "notes_on_the_results": {"doubts": ["A stretch of its way has no located saddle, and a higher one may lie there.", "The layer is crowded, in that its weakest molecule gains 1.0 eV less than a lone one in r²SCAN+rVV10. Any one molecule's loss can relieve that, so a fast loss may only thin the layer."]}}}, "SiO₂": {"form": "a layer of C₄H₉S from BuSH, held by S–Si bonds, in place of some of the face's OH (BuSH + OH* → C₄H₉S* + H₂O)", "molecules_in_the_cell": 5, "molecules_per_nm2": 3.4, "height_Å": 3.5, "bonds_to_the_face": {"S–Si": {"for_each_molecule": 1.0, "mean_Å": 2.11}}, "share_of_the_face_hidden_from_above": 0.94, "widest_opening_from_above_Å": 1.6, "widest_opening_with_one_missing_Å": 2.4, "face's_protons_left_in_the_cell": {"O–H": 1}, "energy_of_adding_the_first_eV": {"r²SCAN+rVV10": 0.24, "rev-vdW-DF2": 0.19, "optB88-vdW": 0.06, "HSE06-D3(BJ)": 0.06, "ωB97M-V": 0.2, "spread": "0.18 eV (75%)"}, "notes_on_the_results": {"doubts": ["By r²SCAN+rVV10 this form wouldn't be taken up in 100 s at 100 Pa and then stay for a second, between 100 and 300 °C, so the layer may not form.", "At 200 °C, with the inhibitor at 100 Pa and what it gives off at 0.1 Pa, this layer's free energy is about 1.7 eV a cell above that of the clean face, by r²SCAN+rVV10 and a lone molecule's thermal terms. So it would fill only with more of the inhibitor, or less of that gas."]}}}, "precursor_on_a_full_layer": {"Ru(0001)": {"note": "These take the layer as given, though r²SCAN+rVV10 doesn't show it to stay at 150 or 250 or 350 °C.", "whole_molecule": {"held_by": "no bond or hydrogen bond, going by distances", "shortest_distances_Å": {"its Si to an inhibitor's H": 3.08}, "height_of_its_Si_above_the_undisturbed_layer's_highest_heavy_atom_Å": 3.4, "bader_charge_of_the_bound_molecule_e": 0.01, "binding_energy_eV": {"r²SCAN+rVV10": -0.54, "rev-vdW-DF2": -0.46, "optB88-vdW": -0.72, "spread": "0.26 eV (48%)"}, "vibrations": "estimated", "desorption": {"log10_rate_constant_per_second": {"r²SCAN+rVV10": ["at once", "at once", "at once"], "rev-vdW-DF2": ["at once", "at once", "at once"], "optB88-vdW": [11.1, 12.5, "at once"]}}}}, "SiO₂": "It wasn't calculated, since this layer isn't shown to stay at any of these temperatures, by any of the methods."}, "precursor_on_a_layer_with_one_molecule_missing": {"Ru(0001)": {"note": "These take the layer as given, though r²SCAN+rVV10 doesn't show it to stay at 150 or 250 or 350 °C.", "whole_molecule": {"held_by": "no bond or hydrogen bond, going by distances", "shortest_distances_Å": {"its H to an inhibitor's H": 2.15}, "height_of_its_Si_above_the_undisturbed_layer's_highest_heavy_atom_Å": 1.8, "bader_charge_of_the_bound_molecule_e": 0.0, "binding_energy_eV": {"r²SCAN+rVV10": -0.6, "rev-vdW-DF2": -0.53, "optB88-vdW": -0.82, "spread": "0.29 eV (48%)"}, "vibrations": "estimated", "desorption": {"log10_rate_constant_per_second": {"r²SCAN+rVV10": [12.5, "at once", "at once"], "rev-vdW-DF2": ["at once", "at once", "at once"], "optB88-vdW": [9.9, 11.5, 12.6]}}}, "fastest_reaction_by_r²SCAN+rVV10_at_250_C": {"equation": "SiH(NMe₂)₃ → Si(NMe₂)₃* + H*", "doubts": ["Its way in between the inhibitors wasn't followed all the way from the gas, and may have a higher point.", "Some of these results are doubtful; see the notes after them."], "sort": "scission of its Si–H bond", "lengths_at_its_top_Å": {"Si–H, parting": 1.59}, "reaction_energy_eV": {"r²SCAN+rVV10": 1.25, "rev-vdW-DF2": 1.73, "optB88-vdW": 1.5, "spread": "0.48 eV (38%)"}, "vibrations": "estimated", "log10_prefactor_per_second_at_250_C": 8.1, "notes_on_the_results": {"doubts": ["By r²SCAN+rVV10 at 250 °C its H could return within a second, so its rate holds only if that H is carried off."]}}}, "SiO₂": "It wasn't calculated, since this layer isn't shown to stay at any of these temperatures, by any of the methods."}, "comparison": {"about": "These are calculated steps on ideal slabs, and no forecast of whether or where a film grows, even where the methods agree. A rule that we built on such steps called 22 of 50 published cases of selective deposition rightly (44%), where always saying “no selectivity” gets 25. What follows comes from the same states as the rates above. The precursor's uptake is how often an empty site gains it for at least a second. Where the bound molecule stays that long, every collision is assumed to count, less any that a calculated saddle before that state turns back. Otherwise it's the collisions times the chance of its likeliest reaction that leaves its central atom there. It has a range where a product can fall back or carry that atom off, or where the whole molecule, if it ignored its neighbours, would fill most sites but leaves within a second, as the further step that uses that state up takes a second or no time. Where r²SCAN+rVV10 has a by-product leave within that second, its calculated exit is the further step, and gives no range. By our own criterion the inhibitor stays where a lone molecule takes the layer's form within 100 s at 100 Pa, and then can't return to the gas within a second. A form that loses an H to a metal, or an acidic one to a bare metallic nitride's N or a metal's adsorbed O (whose hop to the metal is assumed), stays instead unless it's over 0.2 eV uphill in free energy, with that H adsorbed or gone as H₂ at 0.1 Pa, and always where we lack the H's energy. The layer is then taken to be complete, unless heat removes one of its molecules, or takes one over the top of a scission on a metal (other than a β hydrogen's), within a second, which may only thin it, and the precursor then has no rate. Nor has it where a form that wouldn't last crosses such a top, or loses one of two fragments other than H, sooner than it returns to the gas. Otherwise, where no form stays the surface is taken to be clean, though a few molecules may still break there, and where only another form does, whose layer wasn't calculated, the precursor has no rate. A layer is full by our own cut-off on what a further molecule gains, and a missing molecule's site is as it was before the inhibitor came. Further bonds, cross-links and reactions of a molecule's leftover ligands are left out, and only a few sorts of loss were searched. A form that has given off a by-product is assumed not to return, though on a hydroxylated oxide it might, by taking a neighbouring OH's proton.", "the_inhibitor's_fate": {"Ru(0001)": {"r²SCAN+rVV10": ["thins or decomposes", "thins or decomposes", "thins or decomposes"], "rev-vdW-DF2": ["thins or decomposes", "thins or decomposes", "thins or decomposes"], "optB88-vdW": ["thins or decomposes", "thins or decomposes", "thins or decomposes"]}, "SiO₂": {"r²SCAN+rVV10": ["reacts too slowly to stay", "reacts too slowly to stay", "reacts too slowly to stay"], "rev-vdW-DF2": ["reacts too slowly to stay", "reacts too slowly to stay", "reacts too slowly to stay"], "optB88-vdW": ["reacts too slowly to stay", "reacts too slowly to stay", "reacts too slowly to stay"], "HSE06-D3(BJ)": ["reacts too slowly to stay", "reacts too slowly to stay", "reacts too slowly to stay"], "ωB97M-V": ["reacts too slowly to stay", "reacts too slowly to stay", "reacts too slowly to stay"]}}, "log10_of_the_precursor's_uptake_on_Ru(0001)_over_that_on_SiO₂": {"without the inhibitor": {"r²SCAN+rVV10": [1.7, 2.8, 3.5], "rev-vdW-DF2": [2.9, 3.8, 4.4], "optB88-vdW": [0.2, 1.2, 2.2], "spread": [2.7, 2.6, 2.2]}}, "at_250_C": {"the inhibitor": "By r²SCAN+rVV10, on Ru(0001) the inhibitor thins or decomposes, and on SiO₂ it reacts too slowly to stay. On Ru(0001) heat breaks up a better-held molecule of the layer in very roughly 10^-6 s (C₄H₉S* → C₄H₉* + S*, +0.2 eV), though its fragments may rejoin. What that leaves can differ from the calculated gap.", "without the inhibitor": "By r²SCAN+rVV10, on Ru(0001) the precursor is taken up by reacting (SiH(NMe₂)₃ → Si(NMe₂)₃* + H*), at about 10^4 s⁻¹. On Ru(0001) DFT didn't search for a barrier on the way to that path's start, so the rate may be too high. On SiO₂ the precursor is taken up by reacting (O–H* + SiH(NMe₂)₃ → O–SiH(NMe₂)₂* + HNMe₂), at about 10^1 s⁻¹. Its calculated uptake is at least tenfold faster on Ru(0001) by all 3 methods. It's over 1 s⁻¹ on both by all 3 methods."}}, "run_times": {"about": "Measured hours of all the calculations that this pair draws on, most of which other records share. A card is a GPU.", "programs": ["dft", "dft", "PET-MAD-S 1.6.0", "dft-python", "simple-dftd3 1.7"], "r²SCAN+rVV10": {"core_hours": 2100.78}, "rev-vdW-DF2": {"core_hours": 272.23}, "optB88-vdW": {"core_hours": 294.75}, "HSE06-D3(BJ)": {"core_hours": 0.22, "card_hours": 0.14}, "ωB97M-V": {"core_hours": 0.72, "card_hours": 0.26}, "searches, and other runs": {"core_hours": 763.66, "card_hours": 0.27}}}